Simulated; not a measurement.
{"formula": "Tl3Mn2VSe6", "space_group": "C2/m", "property": "relaxed structure and formation energy", "method": {"name": "r²SCAN", "program": "our DFT code", "known_error": "On magnetic metals in our tests, it missed measured formation enthalpies by 0.08 eV per atom and volumes by 2% on average. Its competing phases and elements may have used any of our builds. Put on one zero, their energies agreed within 0.13 meV per atom in nine of ten, but about one magnetic run in fifty ended in another state."}, "notes": ["A learned potential took the relaxation's first steps, and DFT finished it. No distortion of lower symmetry was looked for, except any that an order of spins or orbitals brings, so the crystal may be unstable against one.", "The values with spin–orbit coupling rest on a further run, with no atom moved and the spins started along c. All the others leave it out. In our tests on six compounds, our DFT code and VASP differed by 0.01 eV per atom on average in the coupling's effect on the formation energy.", "The hull is built from a list of measured and predicted phases of these elements, in the same method. Most of those were relaxed by a learned potential and then loosely by DFT, which in a few left the potential's cell as it was.", "In our tests the cohesive energies of 22 transition metals missed by 0.4 eV per atom on average, and a compound carries its elements' errors in proportion.", "Without spin–orbit coupling, which lowers free atoms of Tl, Pb, Bi and Po, the cohesive energy is too high.", "The states at the Fermi level are averaged over about 0.1 eV.", "A label such as Tl1 counts that element's sites, in the structure's order.", "Our list of phases has no other structure of this formula, so none was compared.", "Without a U, r²SCAN can turn an insulating sulfide or selenide with moments into a metal, as r²SCAN did GaV₄S₈ in our tests, though most such metals had no gap in HSE06 either.", "r²SCAN can give a metal moments that are too large, or that the real one lacks, and can choose the wrong order."], "values": {"formation_energy_eV_per_atom": -0.713, "energy_above_hull_meV_per_atom": 39, "cohesive_energy_eV_per_atom": 3.43, "band_gap_eV": 0.0, "states_at_fermi_level_per_eV_per_atom": 0.37, "unenhanced_sommerfeld_coefficient_mJ_per_K2_per_mol_of_atoms": 0.88, "density_g_per_cm3": 7.26, "volume_Å3_per_atom": 23.78, "magnetic_order": "ferromagnetic", "kind_of_order_is_decided_in_this_method": true, "net_moment_μB_per_formula_unit": 10.18, "formation_energy_with_spin_orbit_eV_per_atom": -0.682, "band_gap_with_spin_orbit_eV": 0.0, "states_at_fermi_level_with_spin_orbit_per_eV_per_atom": 0.38, "dimensions_of_bonding": 3, "is_polar": false, "nearest_neighbours_Å": {"V–Se": 2.6, "Mn–Se": 2.62, "Tl–Se": 3.2}, "neighbours": {"Tl1": "6 Se (4 at 3.21 and 2 at 3.23 Å)", "Tl2": "6 Se (2 at 3.20, 2 at 3.21 and 2 at 3.24 Å)", "Mn": "6 Se (4 at 2.62 and 2 at 2.63 Å) [MnSe₆ octahedron, angles 84 to 95°]", "V": "6 Se at 2.60 Å [VSe₆ octahedron, angles 85 to 95°]", "Se1": "1 V at 2.60 Å, 2 Mn at 2.62 Å and 3 Tl (2 at 3.21 and 1 at 3.23 Å)", "Se2": "1 V at 2.60 Å, 2 Mn at 2.62 and 2.63 Å and 3 Tl (1 at 3.20, 1 at 3.21 and 1 at 3.24 Å)"}, "shortest_distances_of_other_pairs_Å": {"Tl–Tl": 3.82, "Mn–Mn": 3.85, "Mn–V": 3.86}, "lowest_mixture_of_other_formulas": [{"formula": "Tl3VSe4", "space_group": "I-43m", "share_of_atoms": 0.667, "formation_energy_eV_per_atom": -0.658, "structure_is_from": "the Materials Project"}, {"formula": "MnSe", "space_group": "F-43m", "share_of_atoms": 0.333, "formation_energy_eV_per_atom": -0.94, "structure_is_from": "the Materials Project"}], "energy_above_that_mixture_meV_per_atom": 39}, "structure": {"cell": {"a": 6.677, "b": 11.57, "c": 7.712, "beta": 106.64}, "sites": [["Tl", "2a", 0, 0, 0], ["Tl", "4g", 0, 0.3351, 0], ["Mn", "4h", 0, 0.1668, 0.5], ["V", "2d", 0, 0.5, 0.5], ["Se", "4i", 0.2306, 0, 0.6848], ["Se", "8j", 0.2265, 0.3345, 0.6862]], "relaxed_in": "r²SCAN", "before_relaxation": {"source": "a calculated one from the Alexandria database", "space_group": "C2/m", "cell": {"a": 6.646, "b": 11.519, "c": 7.844, "beta": 106.35}, "sites": [["Tl", "2a", 0, 0, 0], ["Tl", "4g", 0, 0.3343, 0], ["Mn", "4h", 0, 0.1666, 0.5], ["V", "2d", 0, 0.5, 0.5], ["Se", "4i", 0.2292, 0, 0.6818], ["Se", "8j", 0.226, 0.3342, 0.6818]]}}, "notes_on_the_results": {"notes": ["Through its 6 Se, each Tl shares edges with 6 Tl, 4 Mn and 2 V, and corners with 4 Mn and 2 V. Through its 6 Se, Mn shares edges with 6 Tl, 3 Mn and 3 V, and corners with 6 Tl. Through its 6 Se, V shares edges with 6 Tl and 6 Mn, and corners with 6 Tl.", "The formation energy is relative to hcp Tl, antiferromagnetic δ-Mn (lower in r²SCAN than its usual form), bcc V and trigonal Se.", "The MnSe in the mixture lies 40 meV per atom below its usual form, which is in space group Fm-3m (COD 1541251)."]}, "run_times": {"relaxation_and_ground_state": ["The learned potential PET-OMat, first guess at the structure, which DFT may not use (12 atoms): 10 s on 4 vCPUs (AMD EPYC).", "Our DFT code, r²SCAN single point (12 atoms, 32 k-points, spin-polarised): 39 s on 4 vCPUs (Intel Xeon).", "Our DFT code, r²SCAN single point, 17 runs (spin-polarised, light settings): from 16 s (12 atoms, 160 k-points) to 80 s (24 atoms, 90 k-points) on 16 vCPUs (Intel Xeon), summing to 11 min.", "Our DFT code, r²SCAN relaxation, 6 runs (spin-polarised): from 49 s (12 atoms, 360 k-points, 2 steps) to 4.9 min (48 atoms, 120 k-points, 5 steps) on 16 vCPUs (Intel Xeon), summing to 11 min.", "Our DFT code, r²SCAN single point with band energies (12 atoms, 480 k-points, bands at 227 k-points, spin-polarised): 1.8 min on 16 vCPUs (Intel Xeon).", "Our DFT code, r²SCAN single point with density of states (12 atoms, 80 k-points, 640-point k-mesh for the density of states, spin-polarised): 39 s on 16 vCPUs (Intel Xeon).", "Our DFT code, r²SCAN+SOC single point with density of states (12 atoms, 80 k-points, 640-point k-mesh for the density of states): 2.4 min on 16 vCPUs (Intel Xeon).", "Together these used 7.2 vCPU-hours."]}}